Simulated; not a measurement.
{"formula": "Y2Zn7Ga", "space_group": "P-4m2", "property": "plasma frequency and Fermi velocity", "method": {"name": "r²SCAN", "program": "The DFT code and BoltzTraP2 26.3.1", "known_error": "In our tests on 28 metals, its plasma frequencies missed the measured ones by 13% in the median and were mostly too high, most of all in the magnets Fe and FeSn, at 1.7 and 2.6 times the measured."}, "notes": ["BoltzTraP2 interpolated the bands from 720 irreducible k-points. The sums over the Fermi surface are at 300 K, without spin–orbit coupling. The plasma frequency is Drude's, unscreened. All electrons are taken to have one mean free path λ, which isn't calculated. Correlations that make electrons heavier are left out."], "structure": {"cell": {"a": 4.122, "c": 10.423}, "sites": [["Y", "2g", 0, 0.5, 0.2486], ["Zn", "1a", 0, 0, 0], ["Zn", "1b", 0.5, 0.5, 0], ["Zn", "1c", 0.5, 0.5, 0.5], ["Zn", "2g", 0, 0.5, 0.6375], ["Zn", "2g", 0, 0.5, 0.8664], ["Ga", "1d", 0, 0, 0.5]], "relaxed_in": "r²SCAN", "starting_structure": "a calculated one from the Alexandria database"}, "values": {"plasma_frequency_eV": 5.75, "rms_fermi_velocity_1e5_m_per_s": 7.31, "resistivity_times_mean_free_path_1e-16_ohm_m2": 11.5, "lowest_plasma_frequency_eV": 5.14, "highest_plasma_frequency_eV": 6.03, "resistivity_times_mean_free_path_along_best_axis_1e-16_ohm_m2": 10.4, "resistivity_times_mean_free_path_along_worst_axis_1e-16_ohm_m2": 14.7}, "ground_state": {"method": "r²SCAN", "program": "dft", "energy_above_hull_meV_per_atom": 30, "magnetic_order": "none"}, "notes_on_the_results": {"notes": ["The plasma frequency is 6.03 eV in the ab plane and 5.14 along c, with a root mean square of 5.75. On their own k-mesh, these sums have 0.42 states per eV and atom at the Fermi level.", "The resistivity times λ is 10.4 × 10⁻¹⁶ Ω m² in the ab plane and 14.7 along c, with a harmonic mean of 11.5."]}, "run_times": {"this_property": ["r²SCAN single point with band energies (10 atoms, 256 k-points, bands at 50 k-points): 21 s on 4 vCPUs (AMD EPYC).", "r²SCAN single point with band energies, 6 runs (10 atoms, 256 k-points): from 12 s (bands at 126 k-points) to 28 s (bands at 720 k-points) on 16 vCPUs (AMD EPYC), summing to 2.0 min.", "BoltzTraP2, band interpolation and Boltzmann transport, 4 runs (10 atoms, 6 bands): from 8 s (288 irreducible k-points) to 13 s (720 irreducible k-points) on 4 vCPUs (AMD EPYC), summing to 40 s.", "Together these used 37 vCPU-minutes."]}}